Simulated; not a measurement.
{"formula": "Ni3Pt2", "space_group": "I4/mmm", "property": "magnetic moments under pressure", "method": {"name": "r²SCAN, from cells of slightly less and more volume with the shape and atoms relaxed, at 0 K", "program": "dft", "known_error": "In our tests of r²SCAN on three strongly magnetic metals, the net moment's fall with pressure was within 12% of the measured one in two of them, but three times too small in YFe₂, and in 29 crystals whose d ln m/d ln V was 1 or more, another meta-GGA found no magnetic order in half, and typically differed by a factor of two in the rest."}, "notes": ["The values leave out spin–orbit coupling.", "The remaining notes are on the crystal's structure and ground state.", "r²SCAN can give a metal moments that are too large, or that the real one lacks, and can choose the wrong order."], "caution": "The crystal's structure or ground state is in some doubt; see the notes after the results.", "values": {"log_moment_slope_with_log_volume": 0.82, "hydrostatic_bulk_modulus_GPa": 229}, "structure": {"cell": {"a": 2.685, "c": 17.494}, "sites": [["Ni", "2a", 0, 0, 0], ["Ni", "4e", 0, 0, 0.4118], ["Pt", "4e", 0, 0, 0.1896]], "relaxed_in": "r²SCAN", "starting_structure": "a calculated one from the Alexandria database"}, "ground_state": {"method": "r²SCAN", "program": "dft", "energy_above_hull_meV_per_atom": 92, "magnetic_order": "ferromagnetic"}, "notes_on_the_results": {"notes": ["With 2% less and more volume (steps of 0.02 in ln V), and the shape and atoms relaxed, in the same magnetic order, the pressure changes by +4.81 and −4.34 GPa, which is a bulk modulus of 229 GPa. Each 1% of volume changes a by 0.26% and c by 0.48%.", "The integral of the spin density's size, which is 0.69 μB per atom, changes by −1.64% when squeezed and by +1.64% when stretched, so d ln m/d ln V is 0.82. The net moment changes by −0.035 and +0.036 μB per formula unit.", "The remaining notes are on the crystal's structure and ground state.", "Another structure of this formula, one from Alexandria in space group P-1, lies 53 meV per atom below the crystal."]}, "run_times": {"this_property": ["r²SCAN relaxation in a fixed cell, 7 runs (5 atoms, 1,600 k-points, spin-polarised): from 7 s (1 step) to 28 s (4 steps) on 16 vCPUs, summing to 1.8 min."]}}